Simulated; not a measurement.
{"title": "HCl turning OH into H₂O, with H₂O as the proton's relay, on amorphous InGaZnO₄ with 6.9 OH per nm², with its Cl going to Ga", "sort": "an anion's removal by an acid", "process": "chemical etching, by neutral molecules or atoms in a vacuum, with no ions, light or solvent", "equation": "*Ga + *OH + HCl(g) + H₂O(g) → *Ga–Cl + H₂O(g) + H₂O(g)", "notation": "A star marks an atom that is bound to the rest of the solid, a dot a dangling bond, and (g) one molecule or atom in the gas.", "surface": "amorphous InGaZnO₄ with 6.9 OH per nm².", "molecules": ["HCl, hydrogen chloride", "H₂O, water"], "series": [{"series": "A molecule parts over two of the surface's atoms (the proton's relay: H₂O; the surface: amorphous InGaZnO₄ with 6.9 OH per nm²; the atoms to which its halves are drawn: Ga and OH)", "what_changes": "the etchant", "here": "HCl"}, {"series": "A molecule parts over two of the surface's atoms (the etchant: HCl; the surface: amorphous InGaZnO₄ with 6.9 OH per nm²; the atoms to which its halves are drawn: Ga and OH)", "what_changes": "the proton's relay", "here": "H₂O"}, {"series": "A molecule parts over two of the surface's atoms (the etchant: HCl; the proton's relay: H₂O; the atoms to which its halves are drawn: a cation and OH)", "what_changes": "the surface and its site", "here": "amorphous InGaZnO₄ with 6.9 OH per nm²; Ga and OH"}], "method": {"slab": "The slab was cut from a glass that the learned potential PET-MAD-S 1.6 quenched from the melt, and that r²SCAN+rVV10 relaxed to zero stress. Its lower part is held, and carries three split water molecules. That potential placed the water, and annealed the slab, and r²SCAN+rVV10 then chose among several forms. For this record DFT relaxed all but the 49 held atoms of the slab's 105 (Ga₁₂In₁₂Zn₁₂H₁₄O₅₅), in a periodic cell of 10.83 by 10.76 Å at 88° (1.16 nm²) that is 30 Å high.", "dft": "Plane-wave PAW DFT, with a cutoff of 540 eV (around which the plane waves fade out), the Γ point alone, Gaussian smearing of 0.01 eV and a dipole correction. Each gas is one molecule in a box, at the same cutoff. Structures were converged on r²SCAN+rVV10's own forces, to 0.03 eV/Å unless a doubt says otherwise, by our optimiser, in which a learned potential only chooses the next point. Each energy is then a single point with a search for lower electronic states, magnetic ones included. The values in HSE06-D3(BJ), rev-vdW-DF2, RPBE and ωB97M-V are such single points on r²SCAN+rVV10's structures, and not those methods' own minima or saddles. RPBE has no dispersion term, so can put a state that dispersion binds, as it does a large adsorbed molecule, far too high.", "search": "Paths were searched with the potential PET-MAD (PET-MAD-S 1.6, learned from r²SCAN without spin), with D3(BJ) added. From 11 choices of reacting atoms it relaxed 128 poses with the bonds half made, tried to climb from 26 of them to saddles, and drove the bonds from 16 other starts, and found 6 paths, repeats included. The choices were of these sorts: over two bonded atoms; over two atoms that aren't bonded. One of the lowest paths was then tried in DFT. A lower path, or another reaction altogether, may exist. Any barrier between the gas and the path's start wasn't searched for in DFT. Beside those counts, a second search from 40 new starts, with another learned potential, offered DFT two further paths. The lowest product was also sought by a second search, from new starts.", "zero_point_terms": "They are harmonic, from the vibrations of 15 atoms at and around the reacting bonds, with all the others held."}, "known_errors": ["This sort of step hasn't been checked against measurements. Where 17 saddles from the same search were set against experiments, mostly for small molecules on silicon and metals, r²SCAN+rVV10's energy from the gas was off by 0.38 eV on average (70% of their mean size), and too low in 16.", "In a random 44 steps with a whole barrier, a harder search from another seed moved that by a mean 0.04 eV (3%), and lowered no highest saddle by over 0.05 eV, but in two it found only a barrier 0.3 or 0.5 eV (5 or 48%) higher. Of eight with a partial or stray path, it lowered one by 1.05 eV (75% of those barriers' mean). Of 11 with no barrier, it gave a saddle in one. ", "Energies are electronic ones, extrapolated to no smearing, with no zero-point, thermal or entropy terms and no spin–orbit coupling. They hold for this slab and coverage, and the slab's size wasn't varied for this case."], "doubts": ["This is one patch of 1.2 nm² of one glass, whose sites differ from each other and from other patches'."], "reacting_bonds": {"mechanism_searched": "The molecule's Cl goes to Ga. Its H goes to OH, which leaves as H₂O. The proton goes by way of H₂O, which takes it and gives up one of its own.", "site_and_mechanism": "over two atoms that aren't bonded", "bonds_to_form": ["Ga70–Cl106", "O108–H107", "O66–H109"], "bonds_to_break": ["Cl106–H107", "O108–H109"], "bonds_free_to_break_or_stay": ["O66–Ga81"]}, "outcome": "No barrier was found along this path. DFT followed it downhill to the reacted state. It starts 0.52 eV below the reactants apart, with the gas's nearest atom 3.0 Å from one of the surface's. The gas can also stay whole, as the adsorbed complex, and the barrier from that is unknown. The step's largest rise is from the path's end to the products apart. Once what leaves is taken away, Cl106 moves by 2.4 Å and bonds to Ga81. No path with both motions was calculated, and one may rise higher.", "values": [{"quantity": "barrier from the path's start to its end", "definition": "No saddle was found, in r²SCAN+rVV10. The other methods didn't test that.", "eV": {"r²SCAN+rVV10": 0.0}}, {"quantity": "largest rise", "definition": "Each method's own largest rise from one state to a later one, between the reactants and the products, among the states that it calculated. In r²SCAN+rVV10 it's from the path's end to the products apart.", "eV": {"r²SCAN+rVV10": 1.24, "HSE06-D3(BJ)": 1.02, "rev-vdW-DF2": 0.99, "RPBE": 0.0, "ωB97M-V": 1.04}, "agreement": "The slab's 4 methods with dispersion span 0.25 eV, or 20% of r²SCAN+rVV10's value.", "zero_point_term_to_add_eV": {"r²SCAN+rVV10": -0.19}}, {"quantity": "adsorption energy"}, {"quantity": "reaction energy", "definition": "The energy of the products apart less that of the reactants apart. It's negative where the step releases energy. The surface after was relaxed from this path's end, and may not be in its lowest form.", "eV": {"r²SCAN+rVV10": -0.75, "HSE06-D3(BJ)": -0.85, "rev-vdW-DF2": -0.76, "RPBE": -0.82, "ωB97M-V": -0.78}, "agreement": "The slab's 4 methods with dispersion agree on the sign, and span 0.10 eV, or 13% of r²SCAN+rVV10's value. RPBE, without dispersion, has the same sign as r²SCAN+rVV10.", "zero_point_term_to_add_eV": {"r²SCAN+rVV10": 0.05}}, {"quantity": "reaction energy to the lowest product found", "definition": "The same equation's energy, to the lowest product of a separate search over sites and conformers, which a learned potential proposed and DFT relaxed. No path to that product was calculated. This case's series take this value. Its route or site: over two bonded atoms. In it Ga83 is bonded to O71, O67, O78 and Cl106; Cl106 is bonded to Ga83. r²SCAN+rVV10 chose that product, and in RPBE the record's other one is lower.", "eV": {"r²SCAN+rVV10": -0.8, "HSE06-D3(BJ)": -0.9, "rev-vdW-DF2": -0.75, "RPBE": -0.73, "ωB97M-V": -0.82}, "agreement": "The slab's 4 methods with dispersion agree on the sign, and span 0.15 eV, or 19% of r²SCAN+rVV10's value. RPBE, without dispersion, has the same sign as r²SCAN+rVV10."}, {"quantity": "reaction energy before anything leaves", "definition": "The energy of the path's end less that of the reactants apart.", "eV": {"r²SCAN+rVV10": -1.99, "HSE06-D3(BJ)": -1.87, "rev-vdW-DF2": -1.75, "RPBE": -0.77, "ωB97M-V": -1.82}, "agreement": "The slab's 4 methods with dispersion agree on the sign, and span 0.24 eV, or 12% of r²SCAN+rVV10's value. RPBE, without dispersion, has the same sign as r²SCAN+rVV10.", "zero_point_term_to_add_eV": {"r²SCAN+rVV10": 0.24}}, {"quantity": "desorption energy of what leaves", "definition": "The energy of the products apart less that of the path's end. It includes the surface's relaxation afterwards, and no barrier to it was searched for.", "eV": {"r²SCAN+rVV10": 1.24, "HSE06-D3(BJ)": 1.02, "rev-vdW-DF2": 0.99, "RPBE": -0.05, "ωB97M-V": 1.04}, "agreement": "The slab's 4 methods with dispersion agree on the sign, and span 0.25 eV, or 20% of r²SCAN+rVV10's value. RPBE, without dispersion, has the opposite sign to r²SCAN+rVV10.", "zero_point_term_to_add_eV": {"r²SCAN+rVV10": -0.19}}], "states": {"about": "All of these are r²SCAN+rVV10's, unless a key names another method. An atom's number is its place in the cell, and a bonded neighbour is any atom within about 1.3 times the sum of the covalent radii, which at a saddle can be a mere contact. Energies count from the surface before the step, with any arriving gas far away. Stiff vibrations are the harmonic ones above 1300 cm⁻¹, of the atoms around the reacting bonds alone. A slab's gap and edges are those of the whole thin slab at its k-points, surface states and underside included, so they aren't the material's own. Where a molecule has no bound empty level, its LUMO is a state of its box. The dipole is the whole cell's, and is positive where its positive end is on top.", "in_order": [{"state": "the surface before the step", "is": "a minimum", "lengths_Å": {"O66–Ga81": 1.78}, "stiff_vibrations_per_cm": [3726], "bonded_neighbours_Å": {"O66": "H102 0.97, Ga81 1.78", "Ga70": "O79 1.81, O77 1.85, O56 1.88, O74 1.88", "Ga81": "O66 1.78, O79 1.85, O67 1.86, O69 1.90"}, "bader_charges_e": {"O66": -1.24, "Ga70": 1.94, "Ga81": 1.92}, "gap_eV": {"r²SCAN+rVV10": 1.91, "HSE06-D3(BJ)": 3.06}, "band_edges_from_the_vacuum_eV": {"r²SCAN+rVV10": {"highest_filled": -5.87, "lowest_empty": -3.96}, "HSE06-D3(BJ)": {"highest_filled": -6.7, "lowest_empty": -3.64}}, "dipole_e_Å": -0.32}, {"state": "the first arriving gas", "is": "a molecule of HCl", "lengths_Å": {"Cl106–H107": 1.28}, "stiff_vibrations_per_cm": [2974], "bonded_neighbours_Å": {"Cl106": "H107 1.28", "H107": "Cl106 1.28"}, "bader_charges_e": {"Cl106": -0.29, "H107": 0.29}, "homo_lumo_gap_eV": {"r²SCAN+rVV10": 7.77, "HSE06-D3(BJ)": 8.29}}, {"state": "the second arriving gas", "is": "a molecule of H₂O", "lengths_Å": {"O108–H109": 0.96}, "stiff_vibrations_per_cm": [1642, 3811, 3913], "bonded_neighbours_Å": {"O108": "H109 0.96, H110 0.96", "H109": "O108 0.96"}, "bader_charges_e": {"O108": -1.13, "H109": 0.57}, "homo_lumo_gap_eV": {"r²SCAN+rVV10": 7.22, "HSE06-D3(BJ)": 7.97}}, {"state": "the adsorbed complex", "is": "a minimum off the path, the lowest that was found with the gas whole, which may lie at another site", "energy_eV": -1.17, "lengths_Å": {"O108–H107": 1.48, "Cl106–H107": 1.38, "O108–H109": 1.02, "H109–O94": 1.53, "Cl106–H96": 2.34}, "stiff_vibrations_per_cm": [1606, 1721, 2692, 3744, 3839], "bonded_neighbours_Å": {"O94": "H95 0.98, Zn62 1.98, Zn73 2.06", "H96": "O82 0.97", "Cl106": "H107 1.38", "H107": "Cl106 1.38", "O108": "H110 0.96, H109 1.02", "H109": "O108 1.02"}, "bader_charges_e": {"O94": -1.26, "H96": 0.61, "Cl106": -0.53, "H107": 0.46, "O108": -1.21, "H109": 0.65, "sum over the atoms from the gas": -0.03}, "gap_eV": {"r²SCAN+rVV10": 1.99, "HSE06-D3(BJ)": 3.14}, "dipole_e_Å": -0.28}, {"state": "the path's start", "is": "no minimum, but the point from which DFT's free relaxation began, as the potential's search placed it", "energy_eV": -0.52, "lengths_Å": {"Ga70–Cl106": 5.16, "O108–H107": 1.73, "O66–H109": 3.32, "Cl106–H107": 1.32, "O108–H109": 0.96, "O66–Ga81": 1.79}}, {"state": "the path's end", "is": "a minimum", "energy_eV": -1.99, "lengths_Å": {"Ga70–Cl106": 2.47, "O108–H107": 0.99, "O66–H109": 0.99, "Cl106–H107": 2.07, "O108–H109": 1.68, "O66–Ga81": 1.89}, "stiff_vibrations_per_cm": [1625, 1645, 2382, 3131, 3286, 3829], "bonded_neighbours_Å": {"O66": "H109 0.99, H102 1.04, Ga81 1.89", "Ga70": "O79 1.87, O77 1.89, O74 1.90, O56 1.97, Cl106 2.47", "Ga81": "O79 1.82, O67 1.84, O69 1.86, O66 1.89", "Cl106": "Ga70 2.47", "H107": "O108 0.99", "O108": "H110 0.96, H107 0.99", "H109": "O66 0.99"}, "bader_charges_e": {"O66": -1.29, "Ga70": 1.94, "Ga81": 1.94, "Cl106": -0.73, "H107": 0.62, "O108": -1.2, "H109": 0.66}, "gap_eV": {"r²SCAN+rVV10": 1.87, "HSE06-D3(BJ)": 3.01}, "dipole_e_Å": 0.07}, {"state": "the surface after the step", "is": "a minimum", "lengths_Å": {"Ga70–Cl106": 3.87}, "bonded_neighbours_Å": {"Ga70": "O79 1.83, O77 1.85, O74 1.88, O56 1.88", "Ga81": "O67 1.83, O79 1.86, O69 1.88, Cl106 2.15", "Cl106": "Ga81 2.15"}, "bader_charges_e": {"Ga70": 1.94, "Ga81": 1.86, "Cl106": -0.62}, "gap_eV": {"r²SCAN+rVV10": 1.87, "HSE06-D3(BJ)": 3.01}, "band_edges_from_the_vacuum_eV": {"r²SCAN+rVV10": {"highest_filled": -6.0, "lowest_empty": -4.14}, "HSE06-D3(BJ)": {"highest_filled": -6.82, "lowest_empty": -3.81}}, "dipole_e_Å": -0.44, "other_bonds_since_the_reactants": "Ga81–Cl106 formed"}, {"state": "the first leaving gas", "is": "a molecule of H₂O", "lengths_Å": {"O66–H109": 0.96}, "stiff_vibrations_per_cm": [1641, 3810, 3912], "bonded_neighbours_Å": {"O66": "H109 0.96, H102 0.96", "H109": "O66 0.96"}, "bader_charges_e": {"O66": -1.13, "H109": 0.57}, "homo_lumo_gap_eV": {"r²SCAN+rVV10": 7.22, "HSE06-D3(BJ)": 7.97}}, {"state": "the second leaving gas", "is": "a molecule of H₂O", "lengths_Å": {"O108–H107": 0.96}, "stiff_vibrations_per_cm": [1642, 3810, 3914], "bonded_neighbours_Å": {"H107": "O108 0.96", "O108": "H110 0.96, H107 0.96"}, "bader_charges_e": {"H107": 0.57, "O108": -1.14}, "homo_lumo_gap_eV": {"r²SCAN+rVV10": 7.22, "HSE06-D3(BJ)": 7.97}}]}, "structures": {"about": "Positions in Å of the reacting groups and the atoms that hold them, with the vacuum along +z. The minima and saddles are r²SCAN+rVV10's. The slab is periodic in its plane, so two bonded atoms may be printed a cell apart.", "the path's start": "O56 8.91 3.31 13.22; O66 7.14 6.24 17.78; O67 8.36 7.90 15.51; O69 10.32 6.69 16.97; Ga70 8.39 3.36 15.02; O74 9.73 2.10 15.45; O77 6.59 2.94 15.02; O79 9.08 4.92 15.63; Ga81 8.48 6.39 16.60; H102 6.63 7.06 17.75; Cl106 9.21 3.57 20.11; H107 8.38 4.31 20.83; O108 7.22 5.23 21.73; H109 6.77 5.71 21.03; H110 7.61 5.90 22.29", "the path's end": "O56 8.86 3.23 13.29; O66 7.07 6.59 17.48; O67 8.45 7.97 15.40; O69 10.30 6.66 16.94; Ga70 8.44 3.33 15.21; O74 9.88 2.11 15.44; O77 6.60 2.98 15.00; O79 9.17 5.06 15.25; Ga81 8.57 6.40 16.33; H102 6.63 7.53 17.39; Cl106 8.21 3.47 17.67; H107 6.21 3.95 17.85; O108 5.42 4.54 17.96; H109 6.41 5.87 17.64; H110 5.23 4.52 18.90"}, "run_times": ["search for the step's paths with the learned potential PET-MAD and D3(BJ) (110 atoms): 5,117 s on 16 vCPUs (AMD EPYC).", "starts for a second search with the learned potential PET-MAD and D3(BJ) (110 atoms): 418 s on 8 vCPUs (AMD EPYC).", "searches for saddles and their ends with a learned potential, and not DFT (110 atoms): 143 s on one shared H100.", "single points on a second search's paths with the learned potential PET-MAD and D3(BJ) (110 atoms): 176 s on 4 vCPUs (AMD EPYC).", "r²SCAN+rVV10 relaxation, with the learned potential PET-MAD choosing the steps, 13 runs (104 to 110 atoms): 43 to 161 s each on 16 vCPUs (AMD EPYC, Intel Xeon, Intel Xeon Platinum 8488C).", "r²SCAN+rVV10 single point, with a search for lower electronic states, 15 runs (104 to 110 atoms): 55 to 211 s each on 16 vCPUs (AMD EPYC, Intel Xeon).", "r²SCAN+rVV10 relaxation of a molecule in the DFT code, with the learned potential PET-MAD choosing the steps, 4 runs (2 to 3 atoms): 9 to 31 s each on 8 vCPUs (AMD EPYC, Intel Xeon).", "r²SCAN+rVV10 single point of a molecule in the DFT code, with a search for lower electronic states, 4 runs (2 to 3 atoms): 13 to 27 s each on 8 vCPUs (AMD EPYC).", "r²SCAN+rVV10 search for saddles and their ends in the DFT code, with the learned potential PET-MAD choosing the steps (110 atoms): 277 s on 16 vCPUs (Intel Xeon).", "search for the lowest product with the learned potential PET-MAD and D3(BJ), 2 runs (107 to 110 atoms): 361 to 380 s each on 16 vCPUs (AMD EPYC).", "first guesses at the step's saddles with the learned potential PET-MAD and D3(BJ) (107 atoms): 376 s on 16 vCPUs (AMD EPYC).", "relaxations with a learned potential, and not DFT (104 atoms): 41 s on one shared H100.", "checks of the proposed structures with the learned potential PET-MAD and D3(BJ) (107 atoms): 35 s on 8 vCPUs (AMD EPYC).", "relaxations with the learned potential PET-MAD and D3(BJ) (104 atoms): 84 s on 8 vCPUs (AMD EPYC).", "rev-vdW-DF2 single point, with a search for lower electronic states, 2 runs (104 to 105 atoms): 57 to 64 s each on 16 vCPUs (Intel Xeon).", "RPBE single point, with a search for lower electronic states, 2 runs (104 to 105 atoms): 40 to 43 s each on 16 vCPUs (AMD EPYC).", "HSE06-D3(BJ) single point, with a search for lower electronic states, 2 runs (104 to 105 atoms): 15 to 18 s each on one H200.", "ωB97M-V single point, with a search for lower electronic states, 2 runs (104 to 105 atoms): 29 to 31 s each on one H200.", "rev-vdW-DF2 single point of a molecule in the DFT code, with a search for lower electronic states, 4 runs (2 to 3 atoms): 9 to 19 s each on 8 vCPUs (AMD EPYC, Intel Xeon).", "RPBE single point of a molecule in the DFT code, with a search for lower electronic states, 4 runs (2 to 3 atoms): 6 to 11 s each on 8 vCPUs (AMD EPYC, Intel Xeon).", "HSE06-D3(BJ) single point of a molecule in the DFT code, with a search for lower electronic states, 4 runs (2 to 3 atoms): 11 to 18 s each on 8 vCPUs (AMD EPYC, Intel Xeon).", "ωB97M-V single point of a molecule in the DFT code, with a search for lower electronic states, 4 runs (2 to 3 atoms): 30 to 135 s each on 8 vCPUs (AMD EPYC, Intel Xeon).", "rev-vdW-DF2 single points on 3 structures in the DFT code, with a search for lower electronic states (110 atoms): 118 s on 16 vCPUs (AMD EPYC).", "RPBE single points on 3 structures in the DFT code, with a search for lower electronic states (110 atoms): 101 s on 16 vCPUs (Intel Xeon).", "HSE06-D3(BJ) single points on 3 structures in the DFT code, with a search for lower electronic states (110 atoms): 47 s on one H200.", "ωB97M-V single points on 3 structures in the DFT code, with a search for lower electronic states (110 atoms): 81 s on one H200.", "r²SCAN+rVV10 force constants by finite differences in the DFT code, 4 runs (104 to 110 atoms): 439 to 973 s each on 16 vCPUs (AMD EPYC).", "r²SCAN+rVV10 force constants by finite differences in the DFT code, 4 runs (2 to 3 atoms): 27 to 158 s each on 8 vCPUs (AMD EPYC, Intel Xeon)."]}